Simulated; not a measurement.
{"formula": "LaRu2AsN", "space_group": "Cmcm", "property": "orbital make-up of the electronic states", "method": {"name": "r²SCAN, with Löwdin's projections of the states", "program": "our DFT code", "known_error": "In our tests on 61 crystals, our DFT code and VASP agreed within 0.05 eV on a centre and 1 point on a share nine times in ten, but another choice of orbitals often changes a share by 10 to 60% of itself, and typically moves a centre by 0.1 eV, or by 0.3 for an early metal's d and 0.7 for a metal's p."}, "notes": ["Our DFT code projects the states on free atoms' orbitals, made orthogonal by Löwdin's method, and our own script averages over energy, so counts and shares are approximate.", "A shell's centre is the mean energy of the middle 80% of its filled states, over all its element's atoms, and its marks are the means around their 10% and 90% points. Its count includes its share of the bonds, so a formally empty shell has one too.", "What a shell has below the lowest energy that is counted, as in the 2s bands of N, O and F, is left out, so its count can be short.", "Energies are from the Fermi level, and states are counted down to −12 eV, or −17 for As 4s. A shell may have gaps between its marks, so its centre is a mean and needn't be a level. Weight in a distant band can pull a mark far out, and the centre too.", "Densities of states are of both spins, and are converged to about 5%, except beside narrow peaks and in dips. Those at the Fermi level are averaged over about 0.1 eV, so beside a steep edge they take in its tail.", "The rest of the states lies in shells that aren't named, such as most elements' outer s, or in no orbital, as between the atoms. Most metals' empty p shells aren't projected on, so their neighbours' counts and shares take in part of that weight.", "The d shell of La is wide enough to take in part of the neighbours' states, so its weight in the filled states and at the Fermi level can be too high.", "The f shell of La is empty in the free atom, so its count is mixed in from other states, and its weight in the filled states and at the Fermi level depends much on the projection."], "values": {"filled_shells": {"La 5d": {"electrons_per_atom": 1.9, "centre_eV": -3.1, "lower_mark_eV": -6.1, "upper_mark_eV": -0.7}, "La 4f": {"electrons_per_atom": 0.2, "centre_eV": -2.23, "lower_mark_eV": -5.7, "upper_mark_eV": -0.2}, "Ru 4d": {"electrons_per_atom": 7.0, "centre_eV": -2.96, "lower_mark_eV": -6.1, "upper_mark_eV": -0.8}, "As 4s": {"electrons_per_atom": 1.4, "centre_eV": -12.44, "lower_mark_eV": -12.8, "upper_mark_eV": -9.2}, "As 4p": {"electrons_per_atom": 3.4, "centre_eV": -4.93, "lower_mark_eV": -6.3, "upper_mark_eV": -2.2}, "N 2p": {"electrons_per_atom": 3.8, "centre_eV": -5.61, "lower_mark_eV": -6.9, "upper_mark_eV": -2.7}}, "states_at_the_fermi_level_per_eV_per_atom": 0.48, "mean_states_per_eV_per_atom_in_ranges_from_the_fermi_level": {"−1.5 to 0 eV": 0.64, "−0.3 to 0 eV": 0.42, "0 to 0.3 eV": 0.69, "0 to 1.5 eV": 0.68}, "shares_at_the_fermi_level_percent": {"Ru 4d": 62, "N 2p": 11, "La 5d": 10, "As 4p": 5, "La 4f": 5, "As 4s": 1, "the rest": 5}, "states_at_the_fermi_level_per_eV_per_atom_of_its_element": {"La 5d": 0.24, "La 4f": 0.13, "Ru 4d": 0.74, "As 4s": 0.034, "As 4p": 0.13, "N 2p": 0.26}}, "structure": {"cell": {"a": 3.919, "b": 11.339, "c": 7.279}, "sites": [["La", "4c", 0, 0.4546, 0.25], ["Ru", "8f", 0, 0.163, 0.052], ["As", "4c", 0, 0.7295, 0.25], ["N", "4a", 0, 0, 0]], "relaxed_in": "r²SCAN", "starting_structure": "a calculated one, made by putting other elements into a structure from the Materials Project or the Crystallography Open Database and relaxing it with the learned potential PET-OMat"}, "ground_state": {"method": "r²SCAN", "program": "our DFT code", "energy_above_hull_meV_per_atom": 27, "magnetic_order": "none"}, "notes_on_the_results": {"notes": ["Within 1.5 eV of the Fermi level the density of states, per eV and atom and averaged over about 0.1 eV, is highest (1.07) at −1.15 eV. Within 1.5 eV of the Fermi level it is lowest (0.37) at −0.30 eV."]}, "run_times": {"this_property": ["Our DFT code, r²SCAN single point with density of states (10 atoms, 500 k-points, 2,916-point k-mesh for the density of states): 37 s on 16 vCPUs (AMD EPYC)."]}}